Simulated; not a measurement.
{"formula": "Bi2SiO5", "space_group": "Cmc2_1", "property": "vacancy", "of": {"defect": "Si vacancy", "charge": 0}, "method": {"name": "r²SCAN supercell, relaxed in a fixed cell", "program": "dft", "known_error": "In 25 pure metals the vacancy's energy was 0.3 eV from the measured one on average and up to 1.1 eV off, and five vacancies other than O's in compounds with a gap were 0.2 to 1.1 eV too low; no alloy or metallic compound was checked, and of magnetic compounds only two oxides, whose O vacancies were 0.3 and 0.9 eV too high."}, "notes": ["It is in a supercell of 96 atoms that repeats every 10.7 Å.", "In the compound the chemical potential of Si is at most its element's, and wherever it is lower, the vacancy costs less by as much.", "Only the neutral defect was calculated, though in a crystal with a gap a charged one may cost less.", "The values leave out spin–orbit coupling.", "The remaining notes are on the crystal's structure and ground state.", "With spin–orbit coupling a gap in r²SCAN is usually too narrow, so it needn't be nearer the real one than the gap without."], "caution": "Some of these results are doubtful; see the notes after them.", "structure": {"cell": {"a": 15.236, "b": 5.49, "c": 5.34}, "sites": [["Bi", "8b", 0.1654, 0.2186, 0], ["Si", "4a", 0, 0.3223, 0.4382], ["O", "4a", 0, 0.4777, 0.7036], ["O", "8b", 0.0909, 0.1741, 0.4179], ["O", "8b", 0.2512, 0.4864, 0.2248]], "relaxed_in": "r²SCAN", "starting_structure": "a calculated one from the Materials Project"}, "values": {"formation_energy_with_its_atom_put_in_its_element_eV": 10.8, "the_same_with_no_atom_moved_eV": 15.43, "element_as": "Si (space group Fd-3m)", "change_of_net_moment_muB": 2.0}, "ground_state": {"method": "r²SCAN", "program": "dft", "energy_above_hull_meV_per_atom": 11, "magnetic_order": "none"}, "notes_on_the_results": {"notes": ["Relaxing moves the nearest atoms: 4 O by between 0.42 Å inwards and 0.64 Å outwards. The distances that shorten by 0.4 Å or more, to under 3.6 Å, are 1 O–O from 2.77 to 1.20 Å, 2 Bi–O from 3.30 to 2.68 Å, 4 Bi–O from 3.30 to 2.83 Å, 1 O–Si from 4.01 to 3.25 Å, 1 O–Si from 4.01 to 3.57 Å, 2 O–O from 4.39 to 3.44 Å and 6 more, which may include new bonds. One further O atom moves by 0.7 Å.", "The crystal's gap in r²SCAN is 3.31 eV, and the vacancy leaves 2.0 electrons in it, about 0.3 eV above the valence band, and 2.0 empty states in it, about 1.3 eV above the valence band. Further filled levels lie up to about 0.2 eV above the valence band.", "Many real oxides, nitrides and halides trap a hole on one or two anions beside a cation's vacancy, and a functional without exact exchange tends to spread it. So such a vacancy's empty levels may lie much deeper in the gap, and nothing here shows that it is a shallow acceptor.", "A learned potential (PET-OMat) gave DFT its first guess. It also pushed the atoms around this vacancy to look for other minima, and the lowest that it reached in that way led DFT to the form that counts. Such a search can miss a still lower one. Six further starting structures for DFT had a new bond or two between the vacancy's anions. Those gave no clearly lower form. Also relaxed: the same site from a starting structure with bonded anions, 1.79 eV higher (its largest move is O's 1.64 Å, its shortest new contact is O–O at 1.47 Å and its highest filled level lies about 0.6 eV above the valence band); the same site from a starting structure with bonded anions, 1.99 eV higher (its largest move is O's 1.67 Å, its shortest new contact is O–O at 1.47 Å and its highest filled level lies about 0.4 eV above the valence band); the same site from a starting structure with bonded anions, 2.04 eV higher (its largest move is O's 2.05 Å and its shortest new contact is O–O at 1.41 Å); the same site from a starting structure with bonded anions, 3.19 eV higher; the same site from the undistorted crystal, 3.33 eV higher.", "The remaining notes are on the crystal's structure and ground state.", "Without spin–orbit coupling, a wide gap in r²SCAN of an oxide of Bi is typically within about 10% of the measured edge of absorption."]}, "run_times": {"this_property": ["The learned potential PET-OMat, relaxations of a supercell with a vacancy (95 atoms, 1 defect position): 3.2 min on 16 vCPUs (AMD EPYC).", "r²SCAN relaxation in a fixed cell, 12 runs (4 k-points): from 32 s (96 atoms, 7 steps) to 98 s (95 atoms, 17 steps) on 16 vCPUs (AMD EPYC), summing to 12 min.", "r²SCAN single point, 24 runs (95 atoms, spin-polarised): from 28 s to 6.7 min (both of those: 4 k-points) on 16 vCPUs (AMD EPYC), summing to 35 min.", "r²SCAN single point, 2 runs (16 atoms): 8 s (24 k-points) and 15 s (96 k-points) on 4 vCPUs (AMD EPYC).", "Together these used 13 vCPU-hours.", "Its runs, timed or not, include those on the perfect crystal, but not any shared ones behind its element's energy."]}}